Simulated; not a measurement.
{"formula": "In2TaF8", "space_group": "P-1", "property": "relaxed structure and formation energy", "method": {"name": "r²SCAN+rVV10", "program": "dft", "known_error": "On layered crystals in our tests, it missed measured formation enthalpies by 0.08 eV per atom and volumes by 1.9% on average; but in 131 F-rich crystals, r²SCAN+rVV10, mostly without a U, made every volume smaller than the measured one, by 6% on average. Its competing phases and elements may have used any of our builds. Put on one zero, their energies agreed within 0.13 meV per atom in nine of ten, but about one magnetic run in fifty ended in another state."}, "notes": ["The values with spin–orbit coupling rest on a further run, with no atom moved. All the others leave it out.", "The hull is built from a list of measured and predicted phases of these elements, in the same method. Most of those were relaxed by a learned potential and then loosely by DFT, which in a few left the potential's cell as it was.", "In our tests the cohesive energies of 22 transition metals missed by 0.4 eV per atom on average, and a compound carries its elements' errors in proportion.", "The states at the Fermi level are averaged over about 0.1 eV.", "A label such as F1 counts that element's sites, in the structure's order.", "The formation energy is relative to fcc In, bcc Ta and F₂ molecules.", "Our list of phases has no other structure of this formula, so none was compared."], "caution": "Some of these results are doubtful; see the notes after them.", "values": {"formation_energy_eV_per_atom": -2.902, "energy_above_hull_meV_per_atom": 72, "cohesive_energy_eV_per_atom": 4.79, "band_gap_eV": 0.0, "states_at_fermi_level_per_eV_per_atom": 0.15, "unenhanced_sommerfeld_coefficient_mJ_per_K2_per_mol_of_atoms": 0.36, "density_g_per_cm3": 5.41, "volume_Å3_per_atom": 15.7, "magnetic_order": "none", "formation_energy_with_spin_orbit_eV_per_atom": -2.899, "band_gap_with_spin_orbit_eV": 0.0, "states_at_fermi_level_with_spin_orbit_per_eV_per_atom": 0.15, "dimensions_of_bonding": 3, "is_polar": false, "nearest_neighbours_Å": {"Ta–F": 1.9, "In–F": 2.21}, "neighbours": {"In": "5 F at 2.21 to 2.56 Å and 1 In at 2.93 Å", "Ta": "6 F (2 at 1.90, 2 at 1.91 and 2 at 1.92 Å) [TaF₆ octahedron]", "F1": "1 Ta at 1.90 Å", "F2": "3 In (1 at 2.21, 1 at 2.35 and 1 at 2.36 Å)", "F3": "1 Ta at 1.91 Å and 1 In at 2.56 Å (Ta–F–In 136°)", "F4": "1 Ta at 1.92 Å and 1 In at 2.47 Å (Ta–F–In 138°)"}, "lowest_mixture_of_other_formulas": [{"formula": "InTaF6", "space_group": "R-3", "share_of_atoms": 0.727, "formation_energy_eV_per_atom": -3.143, "structure_is_by_analogy": true}, {"formula": "InF3", "space_group": "Pnma", "share_of_atoms": 0.242, "formation_energy_eV_per_atom": -2.841, "structure_is_by_analogy": true}, {"formula": "In", "share_of_atoms": 0.03}], "energy_above_that_mixture_meV_per_atom": 72}, "structure": {"cell": {"a": 4.535, "b": 5.954, "c": 7.485, "alpha": 65.83, "beta": 82.91, "gamma": 69.51}, "sites": [["In", "2i", 0.3647, 0.2819, 0.4464], ["Ta", "1a", 0, 0, 0], ["F", "2i", 0.0831, 0.1338, 0.1715], ["F", "2i", 0.1835, 0.6225, 0.527], ["F", "2i", 0.302, 0.117, 0.8186], ["F", "2i", 0.3064, 0.6629, 0.1322]], "relaxed_in": "r²SCAN+rVV10", "before_relaxation": {"source": "a calculated one from the Alexandria database", "space_group": "P-1", "cell": {"a": 4.788, "b": 5.676, "c": 7.71, "alpha": 70.36, "beta": 88.4, "gamma": 73.03}, "sites": [["In", "2i", 0.3195, 0.2825, 0.4407], ["Ta", "1a", 0, 0, 0], ["F", "2i", 0.1257, 0.1841, 0.1357], ["F", "2i", 0.1862, 0.6235, 0.541], ["F", "2i", 0.2771, 0.0709, 0.8189], ["F", "2i", 0.2805, 0.6711, 0.1474]]}}, "notes_on_the_results": {"notes": ["DFT reaches this structure both by itself and after a learned potential has taken the relaxation's first steps. No distortion of lower symmetry was looked for, except any that an order of spins or orbitals brings, so the crystal may be unstable against one.", "The crystal's relaxation moved far from the starting structure.", "Through its 5 F, In shares edges with 2 In, and corners with 2 In (In–F–In 149°) and 2 Ta. Through its 6 F, Ta shares corners with 4 In.", "The InF₃ in the mixture lies 9 meV per atom below a measured form, which is in space group R-3c (COD 1535574).", "No lower state came from starting with parallel or opposed spins.", "Its Fermi level lies about 1.4 eV above a gap of about 1.6 eV, with 1 electron between them for every 11 atoms, and about 0.5 eV below a gap of about 0.5 eV, with 1 hole between them for every 11 atoms.", "In our runs, under 1% of the halogen-rich crystals that began from a measured structure were metals without moments. So the real crystal may distort, split its valences or take moments, and have a gap, though HSE06 seldom opened one in such a metal's own structure."]}, "run_times": {"relaxation_and_ground_state": ["The learned potential PET-MAD, first guess at the structure, which DFT may not use (11 atoms): 15 s on 4 vCPUs (AMD EPYC).", "r²SCAN+rVV10 single point, 11 runs: from 5 s (11 atoms, 60 k-points, spin-polarised) to 13 s (22 atoms, 96 k-points, spin-polarised, light settings) on 16 vCPUs (AMD EPYC), summing to 99 s.", "r²SCAN+rVV10 relaxation, 5 runs (11 atoms): from 11 s (90 k-points, 8 steps) to 25 s (240 k-points, 10 steps) on 16 vCPUs (AMD EPYC), summing to 87 s.", "r²SCAN+rVV10 single point with band energies (11 atoms, 315 k-points, bands at 709 k-points): 18 s on 16 vCPUs (AMD EPYC).", "r²SCAN+rVV10 single point with density of states (11 atoms, 120 k-points, 960-point k-mesh for the density of states): 9 s on 16 vCPUs (AMD EPYC).", "r²SCAN+rVV10+SOC single point with density of states (11 atoms, 120 k-points, 960-point k-mesh for the density of states): 51 s on 16 vCPUs (AMD EPYC).", "Together these used 71 vCPU-minutes."]}}